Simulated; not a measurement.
{"formula": "KMn(CN)3", "space_group": "P2_1/c", "property": "lattice thermal conductivity", "of": {"temperature_K": 300}, "method": {"name": "the phonons' Boltzmann equation with three-phonon, four-phonon and isotope scattering but none by spins, and wave-like tunnelling between branches, on forces from r²SCAN", "program": "The DFT code, phono3py 4.13 and FourPhonon 1.3, with our own scripts for the force constants", "known_error": "In our tests near 300 K, some in PBEsol, crystals that were too anharmonic for this method or had imaginary modes came out at 0.3 to 4 times the measured value."}, "notes": ["The forces are those of the ferrimagnetic state that was calculated, at 0 K. Heat that the spins carry is left out, and so is their scattering of phonons. That scattering would lower the lattice's part, above all where the spins are disordered. In our test at 300 K, MnF₂, MnO and MnTe, and NiO and Fe₂O₃ with a U, came out at 0.7 to 1.4 times their measured conductivities, but Cr₂O₃ at 3.4 times.", "An element's sites are numbered in the order in which the structure lists them.", "Wavevectors q are in the reciprocal axes of the conventional cell.", "The remaining notes are on the crystal's structure and ground state.", "r²SCAN can choose the wrong magnetic order, or give one to a crystal that really has none."], "caution": "Some of these results are doubtful; see the notes after them.", "structure": {"cell": {"a": 6.777, "b": 7.376, "c": 11.997, "beta": 123.34}, "sites": [["K", "4e", 0.2178, 0.0769, 0.7447], ["Mn", "2a", 0, 0, 0], ["Mn", "2d", 0.5, 0, 0.5], ["C", "4e", 0.2384, 0.1485, 0.4646], ["C", "4e", 0.3182, 0.7202, 0.9611], ["C", "4e", 0.3836, 0.0179, 0.3137], ["N", "4e", 0.0807, 0.2414, 0.4434], ["N", "4e", 0.205, 0.648, 0.4378], ["N", "4e", 0.3122, 0.032, 0.2002]], "relaxed_in": "r²SCAN", "starting_structure": "a measured one from the Crystallography Open Database"}, "values": {"conductivity_W_per_m_K": null}, "ground_state": {"method": "r²SCAN", "program": "dft", "energy_above_hull_meV_per_atom": 138, "magnetic_order": "ferrimagnetic", "kind_of_order_is_decided_in_this_method": false}, "notes_on_the_results": {"notes": ["The conductivity isn't settled, since the calculation gives its phonons a mean width of 10.3% of their frequencies, which is too wide for the method, whose limit is 8%. That width may be the method's error, since the crystal has stiff bonds, with phonons up to 2098 cm⁻¹, and where such bonds swing, as in a molecular ion, this method can overstate four-phonon scattering. Without four-phonon scattering, whose calculated rates are unsure once they are so high, the mean width would be 4.5%. The fitted force constants give no imaginary phonon.", "The solution itself came to 0.96 W/(m K), as a mean over directions. That and the figures below may be far off, and count as no values. In our tests, crystals that were too anharmonic mostly came out at 0.4 to 0.9 times their measured conductivities, but CuI at 4 times. The force constants were fitted to the forces in 70 randomly displaced supercells, with Born charges found by perturbation theory with PBEsol+U, on the crystal as relaxed in that, with a U of 3.9 eV on Mn.", "By direction, the solution came to 0.90 W/(m K) along a, 0.96 along b and 1.02 along c, and its principal values are 0.89, 0.96 and 1.04. The lowest lies 10° from a.", "The heat capacity is 1.94 MJ/(m³ K). In displacements as large as classical thermal motion's, the cubic forces are 17% of the harmonic ones. The strongest bonds set that figure, which says little of a loosely held atom. Over all the modes, most of which carry little heat, the phonons' widths are on average 10.3% of their frequencies, and would be 4.5% without four-phonon scattering. Four-phonon collisions make 42% of the scattering of those that carry the heat.", "Half of the heat is carried by phonons below 39 cm⁻¹, and nine tenths below 119, in a spectrum that reaches 2098 and whose widest gap runs from 591 to 2054. Half is carried by free paths of over 4.7 nm, in modes that hold 0.72% of the heat capacity. Half is carried by phonons that are faster than 2.5 km/s, and half by those that live longer than 1.7 ps. These medians follow whichever modes still carry the heat, so more scattering can raise them.", "By frequency, in steps of 20 cm⁻¹ from zero, the shares of the heat are 9, 43, 23, 6, 5, 3, 2, 1, 1 and 1%, with 4% above 200. By branch, counted from the lowest at each wavevector, the first 6 carry 27, 20, 17, 8, 6 and 1%, and the other 90 together 21%.", "These are the 8 modes with the largest shares of the heat on this mesh of 147 wavevectors, each with its number of equivalent wavevectors, its frequency, speed and lifetime, and their joint share: branch 3 at q = (1/7, 0, −1/3), ×2, 38 cm⁻¹, 4.7 km/s, 3.2 ps, 4.1%; branch 3 at q = (1/7, 0, 0), ×2, 33 cm⁻¹, 4.0 km/s, 4.5 ps, 3.7%; branch 3 at q = (0, 1/7, 0), ×2, 30 cm⁻¹, 4.5 km/s, 4.9 ps, 3.5%; branch 2 at q = (0, 1/7, 0), ×2, 24 cm⁻¹, 3.4 km/s, 8.4 ps, 3.4%; branch 1 at q = (1/7, 1/7, 0), ×4, 16 cm⁻¹, 3.6 km/s, 3.1 ps, 3.2%; branch 1 at q = (1/7, 0, 0), ×2, 14 cm⁻¹, 4.9 km/s, 2.5 ps, 3.1%; branch 2 at q = (1/7, 1/7, −1/3), ×4, 38 cm⁻¹, 2.9 km/s, 3.3 ps, 2.6%; branch 5 at q = (0, 1/7, 1/3), ×4, 56 cm⁻¹, 4.0 km/s, 1.7 ps, 2.4%. The modes nearest Γ also stand for the longer waves that the mesh misses, so their shares, and those of the lowest frequencies, depend on the mesh. The four-phonon rates are sampled at random, so the lifetime and share of a mode that is scattered mostly that way can be far off.", "It would be 37% higher without four-phonon scattering, the same with one isotope of each element, and the same by relaxation times, which treat every collision as resisting the flow. Tunnelling between modes gives 56% of it, or 0.54 W/(m K), which is left out of the shares of the heat above. Our own correction for the longest sound waves, which phono3py's mesh samples poorly, gives 8% of the conductivity. In grains of 100 nm, whose walls scatter every phonon, it is 0.93 W/(m K), or 97% as much. That includes 0.54 W/(m K) of tunnelling, which was calculated again with the walls' scattering added to the modes' widths. Of the heat in those grains, tunnelling aside, half is carried below 41 cm⁻¹ and nine tenths below 125, and the lowest three branches carry 62%. With tunnelling, the conductivity within such a grain is 0.87 W/(m K) along a, 0.92 along b and 0.98 along c. Tunnelling isn't calculated again for the mean values without four-phonon scattering and with one isotope of each element, but is held at 0.54 W/(m K).", "By the fitted force constants, the lowest optical mode at Γ is 43 cm⁻¹, with 32% of its kinetic energy on Mn (17% on Mn2 and 15% on Mn1), 26% on K, 23% on N (12% on N1) and 18% on C; and the lowest mode of the waves that double the cell, at q = (0, 0, 1/2), is 19 cm⁻¹, with 30% of its kinetic energy on Mn (17% on Mn2 and 13% on Mn1), 28% on N (10% on N1), 21% on C and 21% on K. Under 40 cm⁻¹ the fit can be off by tens of cm⁻¹, and can hide a weak instability. A mode can be low because its atoms are heavy, so these shares needn't show which atom is held most loosely.", "At 300 K its phonons are strongly damped. Heat then also shifts their frequencies, which is left out, and can change the value by a third or more. The widths and the four-phonon share may be too high, and the conductivity too low, since the crystal has stiff bonds, with phonons up to 2098 cm⁻¹, and where such bonds swing, as in a molecular ion, this method can overstate four-phonon scattering.", "A separate calculation of its harmonic spectrum, by frozen waves, found no imaginary mode at its own wavevectors.", "The remaining notes are on the crystal's structure and ground state.", "The magnetic order is undecided, since the lowest states are too close to rank with confidence.", "Against the structure on which the magnetic orders were first compared, the lowest one's relaxation strains the crystal by up to 3.0% and shifts atoms by up to 0.08 Å.", "Calculated moments can open a gap as narrow as this crystal's in one that is really a metal, as r²SCAN's do in TaSe₂, though a real gap may also be wider."]}, "run_times": {"this_property": ["Drawing of randomly displaced supercells: 3 s on 4 vCPUs (AMD EPYC).", "r²SCAN single point, 74 runs (spin-polarised): from 61 s (96 atoms, 12 k-points) to 15 min (160 atoms, 16 k-points) on 16 vCPUs, summing to 6.1 h.", "PBEsol+U single point, 2 runs (32 atoms, 24 k-points, spin-polarised): 30 to 43 s each on 4 vCPUs.", "PBEsol+U single point (32 atoms, 72 k-points, spin-polarised): 10 s on 16 vCPUs (AMD EPYC).", "PBEsol+U search for the lowest filling of the orbitals (32 atoms, 6 k-points, spin-polarised, light settings): 2.0 min on 4 vCPUs (Intel Xeon).", "PBEsol+U relaxation (32 atoms, 24 k-points, spin-polarised, 6 steps): 19 s on 16 vCPUs (Intel Xeon).", "PBEsol+U single point with band energies, 2 runs (32 atoms, 72 k-points, spin-polarised): 41 s (bands at 54 k-points) and 46 s (bands at 25 k-points) on 16 vCPUs (Intel Xeon).", "PBEsol+U DFPT permittivity and Born charges with their ground state (32 atoms, 36 k-points, further k-points of its own for the field's response, spin-polarised): 8.8 min on 16 vCPUs (Intel Xeon).", "phono3py and FourPhonon, phonon Boltzmann transport with three-phonon scattering and randomly sampled four-phonon processes, after a fit of force constants to given forces (32 atoms, 147 three-phonon q-points): 9.2 min on 16 vCPUs (Intel Xeon).", "Together these used 104 vCPU-hours."]}}